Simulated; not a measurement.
{"material": "amorphous SiO₂/largely crystalline HfO₂ with an oxide layer of 75% Sr and 25% Mo", "family": "dipole layers between amorphous silica and largely crystalline hafnia", "design": {"dopant": "Sr", "codopant": "Mo", "share": 25}, "added_cations_1e14_per_cm2": {"Mo": 1.81, "Sr": 5.44}, "method": "Learned potentials made this structure. NEP89 quenched the two films, and PET-MAD relaxed them, and then, with every mass set to 25 u, melted the middle of the stack at 5000 K, held it at 3200 K for 4.5 ps, cooled it to 1400 K in 9 ps and then to 100 K, and relaxed it. r²SCAN at 500 eV (PAW, Γ point, dipole correction) then relaxed it for up to 12 steps, towards 0.12 eV/Å. Atoms tagged 0 stayed where the potentials put them, and those tagged 2 moved as one body. The undoped stacks' and crystalline oxides' values were calculated beforehand in the DFT code, with the same PAW files. A threshold shift is the vacuum step of a blank, which is the same stack with a layer of HfO₂, less this stack's.", "check_against_measurements": "This method missed its check: for six elements, differences between mean shifts were 0.32 V off, where 0.25 was allowed and predicting no change gives 0.44. That supports a large change's direction, and not its size. The other quantities are unchecked. No measured shift was compared for Mo. Measured with Sr alone, in other stacks: the most negative of five caps of unknown dose (Kirsch et al., Applied Physics Letters, 2008), whose shifts were 0.25 to 0.6 V in size (Sivasubramani et al., VLSI Symposium 2007).", "limits": "There is no silicon channel, gate metal or fixed charge, and the layer was put at the interface by hand. The potentials have no explicit long-range electrostatics. PET-MAD's energies favour large dipoles more than r²SCAN's do, so it probably exaggerates differences between layers. The slab's free faces can set its gap. The melt's height is fixed by an assumed volume for each oxide, which the added thickness mostly repeats.", "note": "This is one small glass. Its step scatters from glass to glass by 0.6 to 1.2 V, depending on the layer, so only the mean of many is a prediction. A state's shares are as the DFT code divides it among the atoms, and another division would give other shares.", "zero_of_the_shifts": "The blank only adds HfO₂ to HfO₂, which should shift nothing, yet its vacuum step lies 0.26 ± 0.05 V from that of the stack with no layer, for an unknown cause. So the zero of these shifts is unsure by about that much, and those from the blank were mostly more negative than the measured ones.", "threshold_shift_of_all_cells_V": {"mean": -0.851, "standard_error": 0.081, "cells": 127, "mean_from_the_stack_with_no_layer": -0.588}, "r2SCAN": {"vacuum_step_hafnia_less_silica_eV": -0.676, "slab_gap_eV": 2.637, "highest_filled_state_shares": {"O": 0.95, "Si": 0.02, "Hf": 0.0, "Mo": 0.0, "Sr": 0.02}, "lowest_empty_state_shares": {"O": 0.36, "Si": 0.01, "Hf": 0.02, "Mo": 0.6, "Sr": 0.01}, "threshold_shift_V": -0.3, "largest_force_left_eV_per_angstrom": 0.191, "dopants": {"Mo": {"effective_coordination_number": 4.05, "oxygen_bond_angstrom": 1.794, "share_of_its_oxygens_on_Si": 0.22, "share_of_its_oxygens_on_Hf": 0.33}, "Sr": {"effective_coordination_number": 5.13, "oxygen_bond_angstrom": 2.542, "share_of_its_oxygens_on_Si": 0.48, "share_of_its_oxygens_on_Hf": 0.48}}, "Si_O_Si_bridges": 43, "oxygens_on_one_Si": 10, "O_O_bonds": 0}, "structure_from_the_learned_potentials": {"cell_angstrom": [10.5, 10.5, 30.0], "elements": "O O O O O O Si O Si Si Si O O O O O Si Si Si O O O O O O Si Si Si O O O Si O O O O Si O O O O Si O O O O Si Si O O Si Si O O Si O O O O O Si Si Si Si O O O Si O O O Si O O Hf O O Hf O Hf O O O Hf O Hf O O O O Hf O Hf Hf Hf Hf O O O O O O Hf O O O Hf O Hf O O O O Hf O O Hf Hf O O O Hf O O Hf O Hf O O O Hf Hf O O O Hf Hf O O O O Hf O O O O O Mo O O O O O Sr O Mo Sr Sr O Sr O Sr O Sr", "tags": "10111001101101000101001001100010000101111001000010001111001111100101010121112212222122111221211121121122211112112222121221122112211122122111222111111111111111111111", "positions_angstrom": [[8.012, 2.376, 10.378], [5.072, 6.774, 6.701], [4.525, 7.036, 10.172], [7.165, 6.238, 10.499], [0.602, 8.761, 12.47], [7.881, 7.636, 6.364], [1.552, 8.604, 6.706], [6.377, 8.625, 11.136], [3.298, 5.902, 9.924], [4.148, 9.952, 6.539], [7.273, 9.973, 11.194], [0.568, 6.748, 14.148], [2.979, 3.093, 6.608], [3.738, 2.598, 12.563], [3.766, 5.393, 8.431], [9.77, 1.144, 8.796], [4.413, 2.364, 6.84], [3.833, 9.449, 14.062], [8.202, 1.289, 9.199], [3.552, 4.758, 11.043], [1.189, 4.68, 8.19], [5.832, 3.13, 6.532], [1.342, 1.752, 12.266], [2.469, 7.542, 7.571], [9.342, 5.638, 5.643], [1.126, 8.253, 13.907], [2.855, 1.314, 12.053], [9.357, 4.074, 6.089], [6.7, 7.83, 8.555], [0.802, 9.751, 7.57], [1.662, 6.278, 9.945], [0.252, 5.694, 9.051], [4.373, 0.968, 5.991], [9.897, 6.681, 8.051], [2.63, 5.498, 6.108], [9.457, 7.612, 10.672], [3.447, 0.871, 8.993], [7.821, 2.79, 13.015], [0.38, 9.821, 10.14], [5.844, 3.386, 11.338], [3.211, 5.2, 15.538], [7.42, 2.819, 6.812], [1.883, 1.278, 8.81], [10.482, 4.419, 15.184], [0.444, 3.66, 6.002], [4.423, 2.023, 8.428], [1.805, 4.212, 6.733], [0.62, 0.262, 8.809], [6.567, 0.77, 11.881], [3.784, 10.035, 8.131], [9.432, 7.019, 6.51], [6.34, 7.835, 6.978], [0.608, 6.535, 16.804], [9.714, 5.114, 10.146], [6.121, 7.407, 10.037], [8.787, 5.746, 12.515], [8.34, 2.939, 5.403], [7.462, 1.465, 7.745], [3.249, 0.112, 13.108], [3.529, 0.784, 10.619], [4.496, 3.929, 12.09], [8.734, 6.164, 11.001], [10.334, 5.986, 15.45], [3.541, 6.37, 7.156], [8.438, 3.956, 7.488], [7.618, 10.364, 9.673], [2.795, 9.296, 5.834], [7.005, 2.342, 11.669], [5.598, 9.187, 6.414], [8.71, 9.688, 11.94], [0.24, 7.899, 5.967], [10.076, 8.991, 11.267], [7.748, 3.066, 22.578], [3.547, 3.05, 18.924], [2.168, 6.598, 20.48], [6.089, 3.07, 18.948], [7.748, 10.067, 22.579], [3.91, 1.312, 23.076], [7.781, 3.376, 15.983], [1.244, 6.561, 24.171], [7.792, 1.314, 24.536], [10.276, 6.563, 22.777], [10.275, 3.063, 22.779], [7.607, 3.069, 20.404], [2.539, 4.812, 24.547], [1.244, 3.061, 24.171], [1.24, 4.802, 20.035], [1.223, 8.347, 20.058], [8.961, 1.306, 20.972], [7.791, 4.814, 24.534], [6.499, 3.061, 24.165], [3.605, 8.271, 20.985], [9.162, 4.812, 23.063], [2.332, 3.127, 20.487], [4.968, 4.757, 19.223], [7.742, 10.021, 20.522], [0.098, 1.312, 24.592], [3.39, 6.622, 18.909], [7.362, 8.567, 16.214], [5.352, 1.311, 24.597], [8.389, 6.618, 18.46], [2.794, 8.167, 13.885], [1.245, 10.061, 24.171], [0.098, 4.813, 24.593], [2.498, 6.565, 22.59], [6.409, 4.791, 20.67], [6.862, 6.73, 17.01], [8.879, 4.879, 20.837], [4.93, 1.402, 19.231], [10.274, 10.061, 22.78], [1.193, 1.332, 20.166], [3.649, 1.339, 20.959], [5.022, 10.062, 22.784], [6.498, 6.561, 24.165], [2.539, 1.315, 24.548], [5.351, 8.311, 24.596], [4.727, 8.271, 19.195], [9.162, 1.312, 23.064], [0.448, 0.667, 17.417], [2.497, 3.066, 22.588], [7.749, 6.566, 22.578], [7.671, 6.522, 20.4], [5.387, 5.089, 17.192], [2.539, 8.314, 24.545], [3.911, 8.311, 23.074], [5.998, 6.585, 19.07], [5.769, 9.794, 16.141], [5.352, 4.812, 24.596], [7.791, 8.313, 24.533], [9.667, 1.681, 14.813], [2.267, 10.021, 20.498], [9.993, 1.204, 18.989], [0.097, 8.31, 24.593], [5.023, 3.062, 22.784], [8.779, 8.242, 20.986], [6.499, 10.06, 24.166], [9.162, 8.312, 23.063], [6.198, 6.074, 15.163], [6.444, 1.181, 20.526], [3.584, 10.034, 19.026], [5.023, 6.561, 22.782], [3.91, 4.811, 23.075], [2.497, 10.068, 22.589], [3.654, 4.805, 20.935], [6.282, 8.72, 20.278], [5.391, 9.048, 14.066], [7.005, 0.741, 15.21], [8.001, 2.158, 14.827], [5.759, 0.281, 17.835], [8.792, 10.144, 18.849], [5.1, 8.073, 17.171], [8.799, 6.512, 15.689], [4.952, 2.987, 15.415], [10.038, 4.88, 18.251], [8.927, 2.862, 18.845], [4.858, 4.699, 15.329], [9.727, 8.721, 17.095], [1.531, 0.996, 15.372], [4.895, 4.828, 13.354], [2.787, 7.415, 16.461], [3.685, 9.992, 15.616], [10.451, 3.825, 12.853], [0.741, 9.19, 15.14], [7.453, 7.46, 13.768]]}, "structure_after_r2SCAN": {"cell_angstrom": [10.5, 10.5, 30.0], "elements": "O O O O O O Si O Si Si Si O O O O O Si Si Si O O O O O O Si Si Si O O O Si O O O O Si O O O O Si O O O O Si Si O O Si Si O O Si O O O O O Si Si Si Si O O O Si O O O Si O O Hf O O Hf O Hf O O O Hf O Hf O O O O Hf O Hf Hf Hf Hf O O O O O O Hf O O O Hf O Hf O O O O Hf O O Hf Hf O O O Hf O O Hf O Hf O O O Hf Hf O O O Hf Hf O O O O Hf O O O O O Mo O O O O O Sr O Mo Sr Sr O Sr O Sr O Sr", "tags": "10111001101101000101001001100010000101111001000010001111001111100101010121112212222122111221211121121122211112112222121221122112211122122111222111111111111111111111", "positions_angstrom": [[8.017, 2.358, 10.393], [5.072, 6.774, 6.701], [4.525, 7.018, 10.175], [7.152, 6.182, 10.468], [0.641, 8.545, 12.346], [7.881, 7.636, 6.364], [1.552, 8.604, 6.706], [6.403, 8.59, 11.113], [3.29, 5.896, 9.924], [4.148, 9.952, 6.539], [7.308, 9.929, 11.182], [0.807, 6.472, 14.003], [2.979, 3.093, 6.608], [3.675, 2.562, 12.547], [3.766, 5.393, 8.431], [9.77, 1.144, 8.796], [4.413, 2.364, 6.84], [3.901, 9.287, 13.975], [8.202, 1.289, 9.199], [3.526, 4.717, 11.006], [1.189, 4.68, 8.19], [5.832, 3.13, 6.532], [1.353, 1.528, 12.279], [2.469, 7.542, 7.571], [9.342, 5.638, 5.643], [1.216, 8.026, 13.757], [2.891, 1.211, 12.05], [9.357, 4.074, 6.089], [6.7, 7.83, 8.555], [0.802, 9.751, 7.57], [1.656, 6.286, 9.931], [0.252, 5.694, 9.051], [4.373, 0.968, 5.991], [9.897, 6.681, 8.051], [2.63, 5.498, 6.108], [9.433, 7.55, 10.583], [3.447, 0.871, 8.993], [7.724, 2.809, 13.006], [0.383, 9.786, 10.112], [5.76, 3.25, 11.228], [3.473, 4.479, 15.486], [7.42, 2.819, 6.812], [1.883, 1.278, 8.81], [10.557, 4.182, 15.053], [0.444, 3.66, 6.002], [4.423, 2.023, 8.428], [1.805, 4.212, 6.733], [0.62, 0.262, 8.809], [6.602, 0.71, 11.89], [3.784, 10.035, 8.131], [9.432, 7.019, 6.51], [6.34, 7.835, 6.978], [0.741, 6.235, 16.647], [9.697, 5.052, 10.086], [6.125, 7.374, 10.032], [8.818, 5.679, 12.459], [8.34, 2.939, 5.403], [7.462, 1.465, 7.745], [3.355, 0.012, 13.07], [3.56, 0.74, 10.602], [4.468, 3.857, 12.024], [8.729, 6.098, 10.949], [10.464, 5.764, 15.268], [3.541, 6.37, 7.156], [8.438, 3.956, 7.488], [7.635, 10.354, 9.665], [2.795, 9.296, 5.834], [6.973, 2.3, 11.667], [5.598, 9.187, 6.414], [8.75, 9.609, 11.907], [0.24, 7.899, 5.967], [10.089, 8.903, 11.203], [7.708, 2.641, 22.474], [3.57, 2.668, 18.84], [2.17, 6.145, 20.333], [6.081, 2.707, 18.862], [7.707, 9.642, 22.475], [3.869, 0.888, 22.972], [8.135, 3.004, 16.125], [1.204, 6.137, 24.067], [7.752, 0.89, 24.432], [10.236, 6.139, 22.673], [10.235, 2.638, 22.675], [7.597, 2.659, 20.308], [2.499, 4.387, 24.443], [1.204, 2.637, 24.067], [1.237, 4.368, 19.833], [1.238, 7.917, 19.922], [8.969, 0.911, 20.866], [7.751, 4.389, 24.43], [6.459, 2.636, 24.061], [3.599, 7.83, 20.866], [9.121, 4.388, 22.959], [2.317, 2.719, 20.369], [4.992, 4.396, 19.134], [7.775, 9.662, 20.41], [0.058, 0.887, 24.487], [3.412, 6.138, 18.756], [7.421, 8.287, 16.241], [5.312, 0.886, 24.492], [8.445, 6.107, 18.316], [2.879, 8.008, 13.705], [1.205, 9.636, 24.067], [0.057, 4.388, 24.489], [2.458, 6.14, 22.485], [6.414, 4.413, 20.574], [6.898, 6.462, 17.004], [8.907, 4.437, 20.785], [4.931, 1.028, 19.172], [10.234, 9.637, 22.676], [1.201, 0.912, 20.005], [3.619, 0.916, 20.863], [4.982, 9.637, 22.68], [6.458, 6.136, 24.06], [2.499, 0.89, 24.444], [5.311, 7.886, 24.492], [4.651, 7.9, 19.066], [9.122, 0.888, 22.96], [0.338, 0.539, 17.179], [2.456, 2.642, 22.484], [7.709, 6.141, 22.474], [7.775, 6.024, 20.294], [5.587, 4.709, 17.073], [2.499, 7.889, 24.441], [3.871, 7.887, 22.97], [6.04, 6.29, 19.04], [5.803, 9.508, 16.057], [5.311, 4.387, 24.492], [7.751, 7.888, 24.429], [9.558, 1.51, 14.378], [2.25, 9.608, 20.39], [9.99, 0.859, 18.859], [0.057, 7.886, 24.489], [4.982, 2.637, 22.68], [8.669, 7.817, 20.857], [6.458, 9.636, 24.062], [9.122, 7.887, 22.959], [6.261, 5.91, 15.084], [6.473, 0.85, 20.44], [3.534, 9.649, 18.899], [4.983, 6.136, 22.678], [3.869, 4.387, 22.971], [2.456, 9.643, 22.485], [3.637, 4.406, 20.826], [6.15, 8.727, 19.911], [5.46, 8.867, 13.963], [7.15, 0.426, 15.203], [7.925, 1.967, 14.797], [5.671, 0.128, 17.61], [8.881, 9.742, 18.753], [5.106, 7.75, 17.055], [8.961, 6.348, 15.48], [5.764, 2.742, 14.952], [10.073, 4.354, 17.819], [8.928, 2.507, 18.788], [5.18, 4.38, 15.174], [9.852, 8.384, 16.989], [1.381, 0.766, 15.095], [4.96, 4.761, 13.254], [2.958, 6.849, 16.166], [3.725, 9.739, 15.532], [10.319, 3.53, 12.75], [0.742, 8.93, 14.978], [7.56, 7.371, 13.741]]}, "run_times": ["melt and quench of 2 cells with the learned potential PET-MAD, 64 runs (164 atoms): 2,013 to 4,847 s each on 4 vCPUs (AMD EPYC, Intel Xeon).", "r²SCAN relaxation, 128 runs (164 atoms): 104 to 1,006 s each on 16 vCPUs (AMD EPYC, Intel Xeon).", "HSE06 single point, 4 runs (164 atoms): 482 to 941 s each on 16 vCPUs (AMD EPYC, Intel Xeon)."]}